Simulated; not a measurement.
{"material": "amorphous In₇₀W₁₆Zn₁₄ oxide", "family": "amorphous oxide semiconductors", "design": {"base": "In", "second": "Zn", "second_percent": 14, "third": "W", "third_percent": 16, "fourth": null, "fourth_percent": 0}, "nominal_atomic_percent": {"In": 26.22, "O": 62.55, "W": 5.99, "Zn": 5.24}, "method": "One cell of this glass, which learned potentials quenched from the melt and DFT then relaxed. One cell's values scatter about the glass's. Springs kept the hot anions from pairing. So fast a quench leaves more disorder than a real glass has, and the composition may really crystallise or unmix. VASP then calculated the cells in r²SCAN+rVV10 at one k-point, without spin. A cell counts as relaxed if no force is over 0.15 eV/Å. A learned potential proposes how the ions follow a strain or a field, and directions in which it slides are pinned. That can leave one cell's modulus a fifth too high. The moduli are Voigt's averages, an upper bound. Neighbours are counted within 1.32 times the cation's usual distance to its three nearest anions, and their means are over the cations. The mean bond length averages each kind of bond's median. The formation energy is from the elements' crystals and molecules, whose runs had their own cutoff and k-meshes, with no correction. The electrons' responses are plain r²SCAN's. ε∞ is from our DFT code, by perturbation theory on a 3×3×3 mesh, with the cells as VASP had relaxed them. The ions' part of κ is VASP's, with Born charges from a finite field at one k-point. The spectrum is VASP's, of independent electrons on a 3×3×3 mesh, with the empty bands raised by HSE06's shift. Tauc's line is fitted where α is 30,000 to 200,000 per cm, and no gap is given where it ends well below the cells' lowest transitions. The index is at 633 nm, from our DFT code's ε∞, with that spectrum's dispersion.", "check_against_measurements": {"summary": "Against measurements on dense films and bulk glasses of oxides and oxynitrides, this method's mean error, and its root-mean-square error in a change, were: density 1% low and 5% (45 cases); Young's modulus 18% low and 21% (29 cases); index 1% high and 3% (34 cases); dielectric constant κ 3% low and 37% (76 cases); Tauc gap 13% low and 23% (31 cases, and 1 with no value). Over amorphous materials of all sorts, they were 1% high and 2% for 50 bond lengths, and 1% high and 13% for 53 coordination numbers. No formation energy or thermal conductivity was compared. Those cases had ε∞ from VASP's finite field at one k-point, so the index and κ with our DFT code's ε∞ haven't been compared with measurements.", "properties": {"density": {"bar": "met", "least_change_taken_as_resolved": "12%"}, "Young's modulus": {"bar": "missed, with an error in a change of 21% (23% among films), against a bar of 11% and 64% for predicting no change", "least_change_taken_as_resolved": "26%"}, "refractive index": {"bar": "missed, with an error in a change of 4.1% among films, against a bar of 3.5% and 19% for predicting no change", "least_change_taken_as_resolved": "7%"}, "dielectric constant κ": {"bar": "missed, with an error in a change of 37% (45% among films), against a bar of 15% and 90% for predicting no change", "least_change_taken_as_resolved": "57%"}, "mean bond length": {"bar": "missed, with an error in a change of 2.7% among films, against a bar of 2% and 22% for predicting no change", "least_change_taken_as_resolved": "4%"}, "mean coordination number": {"bar": "missed, with an error in a change of 13% (15% among films), against a bar of 10% and 69% for predicting no change", "least_change_taken_as_resolved": "17%"}}}, "atoms_in_the_cell": {"In": 26, "O": 62, "W": 6, "Zn": 5}, "density_g_per_cm3": 6.873, "youngs_modulus_gpa": 97.785, "mean_coordination": 5.541, "mean_bond_length_angstrom": 2.102, "formation_energy_ev_per_atom": -1.876, "static_dielectric_constant": 18.408, "refractive_index": 2.172, "tauc_gap_ev": 3.06, "bulk_modulus_gpa": 104.831, "shear_modulus_gpa": 36.364, "electronic_dielectric_constant": 4.465, "hse06_gap_between_levels_at_gamma_ev": 2.913, "failures": [], "structure_from_the_learned_potential": {"cubic_cell_side_angstrom": 10.996, "positions_angstrom": {"In": [[10.42, 6.005, 9.874], [2.978, 6.208, 9.225], [6.726, 0.704, 10.969], [1.309, 0.556, 9.538], [7.759, 1.831, 5.768], [3.542, 7.593, 3.857], [1.226, 3.376, 7.952], [4.033, 5.226, 6.018], [4.715, 6.195, 1.06], [6.595, 8.777, 1.553], [0.884, 9.553, 3.626], [9.132, 3.2, 9.162], [9.098, 4.874, 6.063], [6.676, 7.35, 4.583], [9.514, 0.265, 8.437], [9.495, 8.162, 6.786], [1.896, 9.019, 6.881], [1.091, 5.44, 3.474], [3.915, 2.974, 10.693], [4.052, 1.533, 7.317], [6.402, 9.876, 7.215], [5.395, 0.097, 4.426], [9.812, 0.156, 0.865], [6.943, 6.861, 9.374], [1.401, 7.639, 1.048], [3.738, 10.834, 1.441]], "O": [[8.172, 1.393, 1.416], [5.881, 8.538, 8.72], [5.372, 7.429, 2.778], [10.887, 1.971, 8.779], [10.162, 7.521, 0.486], [7.418, 3.75, 2.352], [4.833, 7.077, 5.524], [4.482, 10.565, 8.172], [3.195, 8.195, 8.259], [6.259, 2.049, 3.892], [8.41, 9.663, 7.753], [1.516, 3.343, 3.747], [6.603, 9.481, 5.19], [2.48, 9.074, 4.907], [0.959, 10.723, 7.541], [4.835, 3.548, 6.983], [4.057, 3.536, 4.395], [2.337, 3.065, 1.056], [5.616, 2.641, 9.271], [3.196, 1.229, 2.98], [10.8, 5.383, 5.117], [0.443, 7.49, 3.013], [2.122, 2.46, 6.27], [8.164, 6.753, 6.011], [0.977, 0.678, 4.395], [10.186, 9.933, 2.445], [0.3, 1.588, 0.387], [3.932, 7.718, 10.593], [10.244, 4.61, 7.925], [2.412, 5.146, 7.514], [0.524, 5.021, 1.556], [10.233, 9.534, 5.257], [8.114, 1.397, 9.537], [5.556, 5.761, 8.04], [5.351, 9.887, 10.913], [7.451, 4.702, 9.463], [6.297, 5.042, 4.383], [9.486, 1.356, 6.687], [4.269, 4.974, 10.292], [2.836, 10.308, 10.287], [8.591, 0.902, 3.96], [2.451, 6.062, 4.915], [5.452, 10.293, 2.554], [2.284, 9.409, 1.961], [3.724, 0.802, 5.397], [4.912, 4.204, 1.851], [9.891, 4.162, 10.799], [8.023, 8.283, 3.138], [6.566, 7.011, 0.377], [10.527, 10.302, 10.036], [1.283, 4.118, 10.006], [7.573, 3.561, 7.15], [4.889, 1.408, 0.605], [1.282, 6.89, 10.118], [6.134, 0.867, 6.518], [0.417, 7.608, 7.264], [8.691, 3.365, 4.639], [10.21, 2.904, 2.281], [8.959, 7.276, 8.961], [2.864, 6.493, 2.113], [8.019, 9.906, 0.317], [2.812, 2.055, 8.994]], "W": [[4.214, 9.248, 9.554], [6.169, 4.037, 8.281], [5.591, 3.728, 3.436], [8.612, 2.519, 2.893], [2.33, 1.925, 4.415], [0.643, 3.478, 0.612]], "Zn": [[9.261, 8.75, 10.255], [10.88, 0.329, 5.942], [9.661, 7.821, 2.291], [8.78, 9.963, 3.956], [1.055, 6.062, 6.366]]}}, "structure_relaxed_by_dft": {"cubic_cell_side_angstrom": 10.932, "positions_angstrom": {"In": [[10.458, 5.961, 9.703], [2.92, 6.04, 9.244], [6.649, 0.695, 10.837], [1.309, 0.551, 9.549], [7.651, 1.94, 5.843], [3.498, 7.695, 3.76], [1.263, 3.367, 7.905], [4.26, 5.537, 6.131], [4.758, 6.179, 1.062], [6.592, 8.722, 1.51], [0.814, 9.503, 3.633], [9.029, 3.163, 8.95], [9.115, 4.898, 6.023], [6.65, 7.381, 4.526], [9.534, 0.219, 8.425], [9.444, 8.121, 6.768], [1.827, 9.011, 6.896], [1.225, 5.387, 3.446], [3.884, 2.852, 10.653], [4.016, 1.545, 7.213], [6.368, 9.797, 7.112], [5.438, 0.144, 4.377], [9.683, 0.206, 0.888], [6.943, 6.836, 9.281], [1.375, 7.552, 1.052], [3.735, 10.656, 1.419]], "O": [[7.989, 1.398, 1.491], [5.873, 8.525, 8.657], [5.334, 7.392, 2.743], [10.865, 2.0, 8.795], [10.096, 7.365, 0.482], [7.296, 3.844, 2.429], [4.85, 7.479, 5.542], [4.365, 10.467, 8.099], [3.161, 8.089, 8.196], [6.321, 2.066, 3.859], [8.354, 9.629, 7.717], [1.465, 3.291, 3.695], [6.811, 9.555, 5.085], [2.363, 9.01, 4.933], [0.823, 10.673, 7.553], [4.832, 3.591, 6.945], [3.993, 3.185, 4.171], [2.278, 3.152, 0.959], [5.6, 2.4, 9.182], [2.976, 1.09, 2.835], [10.841, 5.353, 5.07], [0.466, 7.42, 3.024], [2.136, 2.403, 6.221], [8.118, 6.732, 5.932], [0.899, 0.652, 4.386], [10.08, 9.859, 2.428], [0.302, 1.577, 0.474], [3.994, 7.511, 10.451], [10.224, 4.611, 7.847], [2.482, 5.125, 7.442], [0.429, 5.002, 1.579], [10.144, 9.485, 5.256], [8.181, 1.342, 9.595], [5.578, 5.819, 7.894], [5.271, 9.761, 10.87], [7.333, 4.672, 9.507], [5.885, 5.081, 4.475], [9.383, 1.454, 6.757], [4.482, 4.693, 9.887], [2.796, 10.172, 10.279], [8.62, 0.954, 4.032], [2.66, 6.018, 4.85], [5.44, 10.185, 2.566], [2.393, 9.178, 2.092], [3.692, 0.718, 5.293], [4.831, 4.186, 1.754], [9.842, 4.081, 10.636], [7.979, 8.181, 3.077], [6.6, 6.939, 0.362], [10.504, 10.217, 10.067], [1.292, 4.293, 9.911], [7.508, 3.557, 7.29], [4.875, 1.369, 0.701], [1.303, 7.009, 10.006], [6.047, 0.863, 6.504], [0.419, 7.52, 7.237], [8.577, 3.433, 4.663], [10.06, 2.915, 2.271], [8.948, 7.236, 8.865], [2.856, 6.361, 2.036], [7.957, 9.858, 0.284], [2.802, 2.009, 8.946]], "W": [[4.169, 9.136, 9.436], [5.976, 4.017, 8.424], [5.497, 3.717, 3.369], [8.477, 2.515, 2.934], [2.305, 1.861, 4.332], [0.532, 3.491, 0.601]], "Zn": [[9.253, 8.665, 10.245], [10.687, 0.406, 5.877], [9.616, 7.694, 2.296], [8.65, 9.899, 3.992], [1.187, 6.061, 6.276]]}}, "run_times": ["melt and quench on the learned potential PET-MAD-S 1.6, 2 runs (99 atoms): 8,827 to 9,249 s each on 4 vCPUs (AMD EPYC).", "melt and quench on the learned potential PET-MAD-S 1.6 (99 atoms): 3,001 s on 16 vCPUs (AMD EPYC).", "r²SCAN response to a field in our DFT code, 3 runs (99 to 101 atoms): 30 to 46 s each on one H100."]}